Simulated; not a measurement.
{"formula": "La2ScAgO", "space_group": "P4/mmm", "property": "magnetic moments under pressure", "method": {"name": "r²SCAN, from cells of slightly less and more volume with the shape and atoms relaxed, at 0 K", "program": "dft", "known_error": "In our tests of r²SCAN on three strongly magnetic metals, the net moment's fall with pressure was within 12% of the measured one in two of them, but three times too small in YFe₂, and in 29 crystals whose d ln m/d ln V was 1 or more, another meta-GGA found no magnetic order in half, and typically differed by a factor of two in the rest."}, "caution": "The crystal's structure or ground state is in some doubt; see the notes after the results.", "values": {"log_moment_slope_with_log_volume": null, "hydrostatic_bulk_modulus_GPa": null}, "structure": {"cell": {"a": 5.278, "c": 4.173}, "sites": [["La", "2e", 0, 0.5, 0.5], ["Sc", "1a", 0, 0, 0], ["Ag", "1c", 0.5, 0.5, 0], ["O", "1b", 0, 0, 0.5]], "relaxed_in": "r²SCAN", "starting_structure": "a calculated one from the Alexandria database"}, "ground_state": {"method": "r²SCAN", "program": "dft", "energy_above_hull_meV_per_atom": 91, "magnetic_order": "ferromagnetic", "kind_of_order_is_decided_in_this_method": false}, "notes_on_the_results": {"notes": ["Under pressure the cell's shape doesn't follow smoothly, so the numbers that follow may be far off, and don't count as results. With 2% less and more volume (steps of 0.02 in ln V), and the shape and atoms relaxed, in the same magnetic order, the pressure changes by +2.77 and −4.30 GPa, which is a bulk modulus of 177 GPa. Each 1% of volume changes a by 1.05% and c by −1.09%. The moments are lost when squeezed, so no slope is given. From the squeezed cell to the stretched one, the integral of the spin density's size is 0.011, 0.175 and 0.197 μB per atom.", "The remaining notes are on the crystal's structure and ground state.", "The magnetic order is undecided, since the lowest states are too close to rank with confidence. DFT often gives a metal weak moments that the real one lacks, so this one's may not be real."]}, "run_times": {"this_property": ["r²SCAN relaxation in a fixed cell, 9 runs (5 atoms, 768 k-points, spin-polarised, 1 step): 8 to 23 s each on 16 vCPUs (Intel Xeon), summing to 2.1 min."]}}